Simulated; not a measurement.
{"formula": "V4Al2CN", "space_group": "P-3m1", "property": "electric field gradients and quadrupole couplings", "method": {"name": "r²SCAN", "program": "dft", "known_error": "In our tests on 74 crystals, 83 quadrupole couplings of various elements lay typically 10% from the measured ones, and within 25% four times in five, though small ones can be far off."}, "notes": ["The gradients are for atoms at rest. Vzz is the tensor's principal value of largest size. A coupling is the size of eQVzz/h, for the isotope's tabulated quadrupole moment Q (Stone, IAEA, INDC(NDS)-0833, 2021). A site's number counts its element's sites in the structure's order."], "caution": "Some of these results are doubtful; see the notes after them.", "structure": {"cell": {"a": 2.867, "c": 13.101}, "sites": [["V", "2d", "1/3", "2/3", 0.0865], ["V", "2d", "1/3", "2/3", 0.415], ["Al", "2d", "1/3", "2/3", 0.7488], ["C", "1a", 0, 0, 0], ["N", "1b", 0, 0, 0.5]], "relaxed_in": "r²SCAN", "starting_structure": "a calculated one, made by putting other elements into a structure from the Materials Project or the Crystallography Open Database and relaxing it with the learned potential PET-OMat"}, "values": {"sites": {"V1": {"Vzz_1e21_V_per_m2": 1.86, "asymmetry": 0.0, "isotope": "51V", "quadrupole_coupling_size_MHz": 2.34, "highest_NQR_line_MHz": 0.501}, "V2": {"Vzz_1e21_V_per_m2": 0.24, "asymmetry": 0.0, "isotope": "51V", "quadrupole_coupling_size_MHz": 0.301, "highest_NQR_line_MHz": 0.065}, "Al": {"Vzz_1e21_V_per_m2": -3.51, "asymmetry": 0.0, "Vzz_axis": "along c", "isotope": "27Al", "quadrupole_coupling_size_MHz": 12.4, "highest_NQR_line_MHz": 3.73}, "C": {"Vzz_1e21_V_per_m2": 0.17, "asymmetry": 0.0}, "N": {"Vzz_1e21_V_per_m2": 0.03}}}, "ground_state": {"method": "r²SCAN", "program": "dft", "energy_above_hull_meV_per_atom": 20, "magnetic_order": "none"}, "notes_on_the_results": {"notes": ["By Löwdin's projections, Al's p orbital along the axis of Vzz holds 1.01 electrons, and the two across it 0.71 each on average. These counts move charge from anions to cations, so they compare only between sites with like neighbours, and to about 0.03 electron. In our tests such counts followed large changes of a gradient, but not always those of about 10%.", "At V1, V2, C and N, a coarser mesh of k-points may change the gradient by up to a quarter, or by 0.04 × 10²¹ V/m² where it is small.", "At N the asymmetry comes out as 0.00, and 14N's coupling and highest NQR line as 0.016 and 0.012 MHz. Only Vzz is given as a value, and it shows only that the gradient is near zero, since in a metal so small a one may be mostly the k-mesh's noise."]}, "run_times": {"this_property": ["r²SCAN single point with electric field gradients, 2 runs (8 atoms): 5 s (2,420 k-points) and 8 s (4,500 k-points) on 16 vCPUs (AMD EPYC).", "r²SCAN single point (8 atoms, 972 k-points): 12 s on 4 vCPUs (AMD EPYC).", "Together these used 4.3 vCPU-minutes."]}}